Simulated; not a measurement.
{"formula": "Bi2O3", "space_group": "P-42_1c", "property": "point defect", "of": {"defect": "interstitial O"}, "method": {"name": "HSE06 supercell at one k-point, with the atoms held where r²SCAN left them after a search in PBEsol, and corrected for its size", "program": "VASP 6.6.1, with our DFT code for the band gap and the permittivities, and pydefect 0.10.1 for the correction", "known_error": "This sort of defect wasn't checked systematically, but donors' levels deeper than 0.1 eV were 0.3 eV from measured ones on average, and anion vacancies' 0.5 eV."}, "notes": ["Charges from +2 to −2 were calculated, in a supercell of 60 atoms whose images lie 9.7 Å apart. There, at one mean-value k-point, away from Γ, VASP relaxed 21 defect structures with PBEsol, and then, with r²SCAN, the best at each charge that the defect held. A relaxation stops, often at its first step in the second functional, once it is predicted to gain under 4 meV more in the first or 8 meV in the second, and that gain is counted. One that runs out of steps may have up to 50 meV left. The size correction (after Kumagai and Oba) uses a static permittivity of 19 to 42 by axis.", "Only its likeliest places were calculated, so a lower one may have been missed. Only the nearest neighbours are listed, so longer bonds may be left out.", "In such a compound of Bi, HSE06's gap may be too wide as well as too narrow, and the levels' depths err with it.", "The remaining notes are on the crystal's structure and ground state.", "A real form can lie above another if it is made at high pressure or temperature. DFT can also misrank two forms, as r²SCAN puts rutile above anatase, and hcp Co above bcc.", "With spin–orbit coupling a gap in r²SCAN is usually too narrow, so it needn't be nearer the real one than the gap without."], "caution": "Some of these results are doubtful; see the notes after them.", "values": {"host_band_gap_eV": 2.68, "stable_charges": null, "transition_levels": [{"charges": "+2/0", "above_valence_band_eV": null, "below_conduction_band_eV": null}, {"charges": "0/-2", "above_valence_band_eV": null, "below_conduction_band_eV": null}]}, "structure": {"cell": {"a": 7.851, "c": 5.637}, "sites": [["Bi", "8e", 0.0271, 0.2586, 0.243], ["O", "4d", 0, 0.5, 0.4018], ["O", "8e", 0.1794, 0.2111, 0.5467]], "relaxed_in": "r²SCAN", "starting_structure": "a measured one from the Crystallography Open Database"}, "ground_state": {"method": "r²SCAN", "program": "our DFT code", "energy_above_hull_meV_per_atom": 8, "magnetic_order": "none"}, "notes_on_the_results": {"notes": ["VASP then ran HSE06 on four of the defect's structures and on the perfect cell, with the atoms held. Those are the states that were stable in r²SCAN or might become so, and the hybrid hasn't tested any other charge. The valence-band top is the perfect cell's highest level, moved by r²SCAN's step from its k-point to the true top, and the gap of 2.7 eV is HSE06's by our DFT code. These values leave out spin–orbit coupling, which narrows the ground state's gap by 0.17 eV.", "The study in r²SCAN has these doubts. At a charge of +2, but for the move of the valence-band top to HSE06's, holes are bound hardly more deeply than in the perfect crystal, if at all, and may lie on the host. So that charge isn't counted. Whether a charge more positive than 0 is stable isn't known, since that turns on an energy that this method can't give. The hybrid ran only on its structures, so a level beside a charge of +2 isn't settled here either.", "As the Fermi level rises through the gap, the defect's charge seems to go from +2 to 0, then −2. (+2/0) isn't settled, and came out 0.81 eV above the valence-band top and 1.87 eV below the conduction-band bottom. It takes more than one electron at once (negative U), and there the charge +1 lies 0.29 eV higher. (0/−2) isn't settled: at a charge of −1, the search for a trapped hole found only one that has at most a quarter of its orbital on any one atom, and whose depth this method can't give. Such a carrier can still be a small polaron that one atom shares with its neighbours. By r²SCAN or r²SCAN+rVV10, with the self-interaction taken out, most that we examined had over two thirds of their orbital on seven atoms. Whatever that state's energy, the charges 0 and −2 cross 1.46 eV above the valence-band top and 1.22 eV below the conduction-band bottom. The charge of 0 may not be stable at all, since the state at a charge of −1 may lie lower.", "Counting from the valence-band top, the study from r²SCAN's energies, in the same gap, has (+2/0) at 0.93 eV; (0/−2) unsettled at 1.46 eV. Not all of that study's levels are settled.", "At a charge of −2, it has 4 Bi at 2.38 to 2.43 Å. At a charge of 0, it has 2 Bi at 2.06 to 2.47 Å. At a charge of +2, it has 2 Bi at 2.18 to 2.23 Å, and one O atom has moved 0.7 Å towards it.", "At a charge of +2 at least one starting structure didn't settle, or rearranged the whole cell, and is left out.", "The remaining notes are on the crystal's structure and ground state.", "The crystal lies 8 meV per atom above another structure of this formula, a measured one (COD 1526458) in space group P2_1/c.", "Without spin–orbit coupling, a wide gap in r²SCAN of an oxide of Bi is typically within about 10% of the measured edge of absorption."]}, "run_times": {"this_property": ["Our DFT code, r²SCAN single point (20 atoms, 24 k-points): 14 s on 4 vCPUs (AMD EPYC).", "Our DFT code, HSE06 single point (20 atoms, 36 k-points): 66 s on 16 vCPUs (AMD EPYC).", "Our DFT code, r²SCAN single point with band energies (20 atoms, 54 k-points, bands at 4 k-points): 16 s on 4 vCPUs (AMD EPYC).", "Our DFT code, r²SCAN DFPT Γ-point phonons, permittivity and Born charges with their ground state (20 atoms, 48 k-points, further k-points of its own for the field's response): 80 s on 16 vCPUs (AMD EPYC).", "pydefect, finite-size charge corrections, 30 runs: 2 to 6 s each on 4 vCPUs, summing to 74 s.", "Its runs, timed or not, include those on the perfect crystal, and the semilocal search for the defect's structures."]}}